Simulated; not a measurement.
{"formula": "NaZnRhF6", "space_group": "P-31c", "property": "effective masses", "method": {"name": "r²SCAN without spin–orbit coupling or phonons, as the bare bands' conductivity masses, averaged over each edge's carriers at 300 K", "program": "The DFT code and BoltzTraP2 26.3.1"}, "notes": ["A carrier's mass is the harmonic mean over directions.", "The distance to the next band is the least at one k-point, among the states within 0.1 eV of the edge.", "Values are capped at 50 mₑ. A heavier mass is only rough, and the interpolation's noise can make it far too light.", "Coordinates of k are in the reciprocal axes of the conventional cell.", "The remaining notes are on the crystal's structure and ground state.", "In our tests on compounds of Rh, Ir, Pd, Pt or Au with oxygen or a halogen, the gap in r²SCAN was typically 30 to 50% narrower than HSE06's, which may itself be too wide."], "caution": "Some of these results are doubtful; see the notes after them.", "values": {"electron_mass_mₑ": 24, "electron_masses_by_direction_mₑ": {"in the ab plane": 19, "along c": "over 50"}, "electron_density_of_states_mass_mₑ": 32, "effective_density_of_conduction_states_at_300_K_per_cm3": 4.6e+21, "conduction_bottom_at": "near k = (0.46, 0.04, 0.27)", "distance_to_the_next_conduction_band_eV": 0.0, "hole_mass_mₑ": 34, "hole_masses_by_direction_mₑ": {"in the ab plane": 26, "along c": "over 50"}, "hole_density_of_states_mass_mₑ": 38, "effective_density_of_valence_states_at_300_K_per_cm3": 5.9e+21, "valence_top_at": "near k = (0.46, 0.04, 0.27)", "distance_to_the_next_valence_band_eV": 0.0}, "structure": {"cell": {"a": 5.289, "c": 9.59}, "sites": [["Na", "2b", 0, 0, 0], ["Zn", "2c", "1/3", "2/3", 0.25], ["Rh", "2d", "2/3", "1/3", 0.25], ["F", "12i", 0.0077, 0.3582, 0.6394]], "relaxed_in": "r²SCAN", "starting_structure": "a calculated one from the Alexandria database"}, "ground_state": {"method": "r²SCAN", "program": "dft", "energy_above_hull_meV_per_atom": 0, "magnetic_order": "none"}, "notes_on_the_results": {"notes": ["Electrons, whose edge lies at a point near k = (0.46, 0.04, 0.27): 19.0 mₑ in the ab plane and 56 along c, with a harmonic mean of 24.3. Their density-of-states mass, with all bands and valleys, is 32.1 mₑ. At the edge's own wavevector, the next band lies 0.06 eV higher. Among the states within 0.1 eV of the edge, that vertical distance falls to zero.", "Holes, whose edge lies at a point near k = (0.46, 0.04, 0.27): 26.3 mₑ in the ab plane and 85 along c, with a harmonic mean of 34.2. Their density-of-states mass, with all bands and valleys, is 38.2 mₑ. At the edge's own wavevector, the next band lies 0.03 eV lower. Among the states within 0.1 eV of the edge, that vertical distance falls to zero."], "on_the_method": {"known_error": "We have no test on bands as narrow as its electrons' and holes', whose masses depend strongly on the functional, and whose real carriers often hop as small polarons."}}, "run_times": {"this_property": ["r²SCAN single point with band energies, 3 runs (18 atoms, 48 k-points): from 7 s (bands at 2 k-points) to 26 s (bands at 47 k-points) on 4 vCPUs (Intel Xeon), summing to 48 s.", "r²SCAN single point with band energies, 2 runs (18 atoms, 48 k-points, bands at 320 k-points): 32 to 36 s each on 16 vCPUs (Intel Xeon).", "BoltzTraP2, band interpolation and Boltzmann transport (18 atoms, 10 bands, 51 irreducible k-points): 7 s on 4 vCPUs (Intel Xeon).", "Together these used 22 vCPU-minutes."]}}